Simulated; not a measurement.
{"formula": "C4H11NO2S", "space_group": "Pmn2_1", "property": "orbital make-up of the electronic states", "method": {"name": "r²SCAN+rVV10, with Löwdin's projections of the states", "program": "our DFT code", "known_error": "In our tests on 61 crystals, our DFT code and VASP agreed within 0.05 eV on a centre and 1 point on a share nine times in ten, but another choice of orbitals often changes a share by 10 to 60% of itself, and typically moves a centre by 0.1 eV, or by 0.3 for an early metal's d and 0.7 for a metal's p."}, "notes": ["Our DFT code projects the states on free atoms' orbitals, made orthogonal by Löwdin's method, and our own script averages over energy, so counts and shares are approximate.", "A shell's centre is the mean energy of the middle 80% of its filled states, over all its element's atoms, and its marks are the means around their 10% and 90% points. Its count includes its share of the bonds, so a formally empty shell has one too.", "Energies are from the valence-band top, and states are counted down to −12 eV. A shell may have gaps between its marks, so its centre is a mean and needn't be a level. Weight in a distant band can pull a mark far out, and the centre too.", "The shares of the highest filled and the lowest empty state are means over any states that are degenerate with them. Those within 0.3 eV can differ, since a flatter band nearby can outweigh that state.", "The remaining notes are on the crystal's structure and ground state.", "In a crystal of molecules, the gap in r²SCAN+rVV10 was typically 35 to 45% narrower than by G₀W₀ in our tests."], "caution": "Some of these results are doubtful; see the notes after them.", "structure": {"cell": {"a": 7.871, "b": 6.507, "c": 6.191}, "sites": [["C", "2a", 0, 0.1884, 0], ["C", "2a", 0, 0.2164, 0.245], ["C", "4b", 0.159, 0.1244, 0.3463], ["H", "2a", 0, 0.0237, 0.966], ["H", "4b", 0.1133, 0.2559, 0.9275], ["H", "4b", 0.11, 0.4979, 0.6252], ["H", "4b", 0.1565, 0.9589, 0.3169], ["H", "4b", 0.1627, 0.1486, 0.5205], ["H", "4b", 0.2253, 0.8127, 0.7755], ["O", "4b", 0.1574, 0.5748, 0.2078], ["N", "2a", 0, 0.539, 0.5495], ["S", "2a", 0, 0.4922, 0.2922]], "relaxed_in": "r²SCAN+rVV10", "starting_structure": "a measured one from the Crystallography Open Database"}, "values": {"filled_shells": {"C 2p": {"electrons_per_atom": 3.3, "centre_eV": -3.39, "lower_mark_eV": -7.8, "upper_mark_eV": -1.3}, "H 1s": {"electrons_per_atom": 0.7, "centre_eV": -4.85, "lower_mark_eV": -11.1, "upper_mark_eV": -1.7}, "O 2p": {"electrons_per_atom": 4.8, "centre_eV": -2.39, "lower_mark_eV": -6.1, "upper_mark_eV": -0.7}, "N 2p": {"electrons_per_atom": 4.3, "centre_eV": -3.99, "lower_mark_eV": -8.2, "upper_mark_eV": -0.4}, "S 3p": {"electrons_per_atom": 1.7, "centre_eV": -6.26, "lower_mark_eV": -9.2, "upper_mark_eV": -2.7}}, "shares_within_0.3_eV_of_the_valence_band_top_percent": {"C 2p": 30, "N 2p": 29, "O 2p": 25, "H 1s": 8, "S 3p": 2, "the rest": 7}, "shares_within_0.3_eV_of_the_conduction_band_bottom_percent": {"H 1s": 39, "C 2p": 8, "S 3p": 3, "O 2p": 2, "N 2p": 1, "the rest": 47}, "shares_of_the_highest_filled_state_percent": {"C 2p": 31, "O 2p": 27, "N 2p": 26, "H 1s": 7, "S 3p": 2, "the rest": 7}, "shares_of_the_lowest_empty_state_percent": {"H 1s": 42, "C 2p": 7, "S 3p": 3, "O 2p": 2, "the rest": 47}}, "ground_state": {"method": "r²SCAN+rVV10", "program": "our DFT code", "energy_above_hull_meV_per_atom": 117, "magnetic_order": "none"}, "notes_on_the_results": {"notes": ["What a shell has below the lowest energy that is counted, as in the 2s bands of N, O and F, is left out, so its count can be short. That limit may run through a band here, so the marks and centres of H 1s may depend on it.", "The rest of the states lies in shells that aren't named, such as most elements' outer s, or in no orbital, as between the atoms. At the conduction-band bottom it is so large that the named shells are a poor description.", "The remaining notes are on the crystal's structure and ground state.", "Its volume ends 6% smaller and its cell's c ends 6% shorter than in the measured structure from which it began. The calculation leaves out thermal and zero-point expansion."]}, "run_times": {"this_property": ["Our DFT code, r²SCAN+rVV10 single point with density of states (38 atoms, 4×4×4 k-mesh, 567-point k-mesh for the density of states): 43 s on 16 vCPUs (AMD EPYC)."]}}